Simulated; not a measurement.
{"conductor": "RuAl (CsCl type)", "boundary": "Σ3 (111)[1-10] symmetric tilt boundary", "disorientation_deg": 60.0, "guest": "C as an interstitial", "series": ["The resistance that guests add to the Σ3 (111)[1-10] symmetric tilt boundary of RuAl (CsCl type)", "The resistance that C adds to conductors' grain boundaries"], "method": "Landauer transmission at zero bias between two semi-infinite perfect crystals, from plane-wave PAW DFT in our DFT code, in r²SCAN, PBEsol and LAK (the meta-GGA of Lebeda, Aschebrock and Kümmel), all on one structure. The junction's potential comes from a slab of 55 atoms, with about 15 Å or more of each crystal, k-points that span 38 Å or more, a Gaussian smearing of 0.1 eV and no search for lower electronic states. Each crystal's potential comes from a bulk run of its own. The plane waves fade out smoothly around 450 eV in r²SCAN, 390 eV in PBEsol and 570 eV in LAK. The conductance per area, G, is averaged over the electrons' energies at 300 K, with the atoms at rest, and is summed over 1,375 inequivalent k-points in r²SCAN, which the program refined. With G₁ and G₂ the perfect crystals' ballistic conductances, the specific resistance is 1/G − (1/G₁ + 1/G₂)/2, a formula that takes the arriving electrons' directions to be randomised. 1 fΩ m² is 10⁻¹⁵ Ω m². Those sizes and methods are of the cell with 6.49 guests per nm². The clean boundary has the same cutoffs, in its own repeat.", "structure_found_by": "The clean boundary is flat, ordered and at 0 K. 1,140 trials on interatomic potentials, ranked by the learned potential PET-MAD, proposed its forms, at the crystal's own composition. r²SCAN relaxed the best in a periodic bicrystal, whose boundaries are about 12 Å apart, and this is the lowest that ended soundly, or the simplest that ties with it. It was then set between two perfect crystals at r²SCAN's lattice, which were held at the offset of that bicrystal's grains, and r²SCAN relaxed the 19 Å between them again, in a slab with about 7 Å or more of each. At 1.62 guests per nm², a learned potential proposed the guest's sites, r²SCAN relaxed 6 of them, and the lowest sound one was taken. Each denser cell starts from that site in a smaller repeat, with no new search, so it needn't be the lowest form at its coverage, and whether it would form wasn't calculated. Every cell was relaxed as a bicrystal with guests at one of its two boundaries, whose grains could part and slide, and then between perfect crystals as the clean one was. The guests are an ordered array, and not a random one. The dilute guest had no moment over 0.1 μB, so no cell has spin.", "tests": "On 15 ordered grain boundaries in 11 conductors, 25 Å of each crystal in the slab changed the resistance by at most 0.5%. Relaxing a region about 10 Å thicker around each of those boundaries changed its resistance by at most 2%. As a second code, SIESTA with TBtrans repeated 200 of our smaller ordered boundaries in PBEsol, on the same structures and by the same formula. Of those, 95 had a guest, and 183 were drawn at random. It gave no result on 2 more. Our DFT code's whole resistance differed from SIESTA's by a median 1.3%, and by at most 20%. In seven null tests, in which the guest was the host's own atom in a shaken supercell, the resistance came within 1.5% of the clean boundary's, and our margin for a real change is twice that. Without the refined run, what the guests add in the main method moved by a median 0.2% of the clean boundary's resistance, and by at most 3%, in 51 cells of 19 cases. A null test at copper's coherent twin was then 3.6% off, so without that run the margin is 7% at a boundary that reflects under a tenth.", "lab_check": "We found no usable measurement of what a known amount of an impurity adds to a boundary's resistance. On elemental metals' clean boundaries this method missed its lab check, as in earlier studies, since real polycrystals resisted up to several times as much.", "the_dilute_site": {"about": "In r²SCAN, PBEsol and RPBE, on r²SCAN's structures, scaled to each method's lattice, at a fixed length and at 0 K. A negative energy favours the boundary over the guest's lowest such site in the bulk. In 20 tests, twice the area moved such an energy by about 0.04 eV on average (3 to 6% of the mean size), and by 0.2 eV at most. The lab check above isn't of these energies.", "sort": "an added atom", "distance_from_the_boundary's_plane_A": 2.78, "segregation_energy_eV": {"r²SCAN": 0.41, "PBEsol": 0.28, "RPBE": 0.33}}, "by_coverage": [{"guests_per_nm2": 1.62, "guests'_spacing_along_their_rows_and_between_those_A": [8.4, 7.3], "doubts": ["Some of these results are doubtful; see the notes after them."], "results": {"r²SCAN": {"specific_resistance_fOhm_m2": 1.53, "conductance_per_fOhm_m2": 0.4454, "perfect_crystal's_ballistic_conductance_per_fOhm_m2": 1.39, "percent_of_channels_reflected": 67.9, "program's_estimate_of_the_k_sum's_error_in_the_conductance_percent": 0.6}, "PBEsol": {"specific_resistance_fOhm_m2": 1.47, "conductance_per_fOhm_m2": 0.4563, "perfect_crystal's_ballistic_conductance_per_fOhm_m2": 1.39, "percent_of_channels_reflected": 67.1, "program's_estimate_of_the_k_sum's_error_in_the_conductance_percent": 0.7}, "LAK": {"specific_resistance_fOhm_m2": 1.59, "conductance_per_fOhm_m2": 0.4322, "perfect_crystal's_ballistic_conductance_per_fOhm_m2": 1.39, "percent_of_channels_reflected": 68.8, "program's_estimate_of_the_k_sum's_error_in_the_conductance_percent": 0.8}}, "clean_boundary's_specific_resistance_fOhm_m2": {"r²SCAN": 1.5, "PBEsol": 1.5, "LAK": 1.53}, "added_resistance_fOhm_m2": {"r²SCAN": 0.02, "PBEsol": -0.03, "LAK": 0.06}, "added_as_percent_of_the_clean": {"r²SCAN": 1, "PBEsol": -2, "LAK": 4}, "agreement": "The change is within our margin of 3% in some of the methods.", "in_r²SCAN": {"guest's_neighbours_within_1.25_times_its_shortest_bonds_A": {"Ru": [1.95, 2.0, 2.0, 2.13], "Al": [2.0, 2.05]}, "widening_over_the_clean_boundary_A": 0.08, "grains'_slide_from_the_start_A": 0.08, "largest_change_in_a_distance_under_3.5_A_from_the_start_A": 0.07, "guest's_Bader_charge_e": -1.48}, "notes_on_the_results": {"doubts": ["In r²SCAN and PBEsol and LAK this cell or the clean one lacks the second, refined self-consistent run, so their difference is less sure."]}}, {"guests_per_nm2": 3.24, "guests'_spacing_along_their_rows_and_between_those_A": [4.2, 7.3], "doubts": ["Some of these results are doubtful; see the notes after them."], "results": {"r²SCAN": {"specific_resistance_fOhm_m2": 1.55, "conductance_per_fOhm_m2": 0.4407, "perfect_crystal's_ballistic_conductance_per_fOhm_m2": 1.39, "percent_of_channels_reflected": 68.2, "program's_estimate_of_the_k_sum's_error_in_the_conductance_percent": 0.7}, "PBEsol": {"specific_resistance_fOhm_m2": 1.47, "conductance_per_fOhm_m2": 0.4565, "perfect_crystal's_ballistic_conductance_per_fOhm_m2": 1.39, "percent_of_channels_reflected": 67.1, "program's_estimate_of_the_k_sum's_error_in_the_conductance_percent": 0.7}, "LAK": {"specific_resistance_fOhm_m2": 1.62, "conductance_per_fOhm_m2": 0.4273, "perfect_crystal's_ballistic_conductance_per_fOhm_m2": 1.39, "percent_of_channels_reflected": 69.2, "program's_estimate_of_the_k_sum's_error_in_the_conductance_percent": 0.7}}, "clean_boundary's_specific_resistance_fOhm_m2": {"r²SCAN": 1.5, "PBEsol": 1.5, "LAK": 1.53}, "added_resistance_fOhm_m2": {"r²SCAN": 0.04, "PBEsol": -0.03, "LAK": 0.09}, "added_as_percent_of_the_clean": {"r²SCAN": 3, "PBEsol": -2, "LAK": 6}, "agreement": "The change is within our margin of 3% in some of the methods.", "in_r²SCAN": {"guest's_neighbours_within_1.25_times_its_shortest_bonds_A": {"Al": [1.98, 2.02], "Ru": [1.98, 2.02, 2.04, 2.06]}, "widening_over_the_clean_boundary_A": 0.19, "grains'_slide_from_the_start_A": 0.27, "largest_change_in_a_distance_under_3.5_A_from_the_start_A": 0.37, "guest's_Bader_charge_e": -1.55}, "notes_on_the_results": {"doubts": ["The methods differ by more than twofold on what the guest adds, so its size is unsettled.", "In r²SCAN and PBEsol and LAK this cell or the clean one lacks the second, refined self-consistent run, so their difference is less sure."]}}, {"guests_per_nm2": 6.49, "guests'_spacing_along_their_rows_and_between_those_A": [4.2, 3.7], "doubts": ["Some of these results are doubtful; see the notes after them."], "results": {"r²SCAN": {"specific_resistance_fOhm_m2": 2.02, "conductance_per_fOhm_m2": 0.3651, "perfect_crystal's_ballistic_conductance_per_fOhm_m2": 1.39, "percent_of_channels_reflected": 73.7, "program's_estimate_of_the_k_sum's_error_in_the_conductance_percent": 0.7}, "PBEsol": {"specific_resistance_fOhm_m2": 1.86, "conductance_per_fOhm_m2": 0.3868, "perfect_crystal's_ballistic_conductance_per_fOhm_m2": 1.39, "percent_of_channels_reflected": 72.1, "program's_estimate_of_the_k_sum's_error_in_the_conductance_percent": 0.7}, "LAK": {"specific_resistance_fOhm_m2": 2.17, "conductance_per_fOhm_m2": 0.3454, "perfect_crystal's_ballistic_conductance_per_fOhm_m2": 1.39, "percent_of_channels_reflected": 75.1, "program's_estimate_of_the_k_sum's_error_in_the_conductance_percent": 0.7}}, "clean_boundary's_specific_resistance_fOhm_m2": {"r²SCAN": 1.5, "PBEsol": 1.5, "LAK": 1.53}, "added_resistance_fOhm_m2": {"r²SCAN": 0.52, "PBEsol": 0.37, "LAK": 0.65}, "added_as_percent_of_the_clean": {"r²SCAN": 34, "PBEsol": 24, "LAK": 42}, "agreement": "All 3 methods with a value have it raise the resistance, by 24% to 42%.", "in_r²SCAN": {"guest's_neighbours_within_1.25_times_its_shortest_bonds_A": {"Ru": [1.97, 1.99, 2.12, 2.12], "Al": [2.01, 2.12]}, "widening_over_the_clean_boundary_A": 0.39, "grains'_slide_from_the_start_A": 0.39, "largest_change_in_a_distance_under_3.5_A_from_the_start_A": 0.53, "guest's_Bader_charge_e": -1.51}, "notes_on_the_results": {"doubts": ["From its start at the searched site the grains slid by 0.4 Å, and neighbours' distances changed by up to 0.5 Å. So the boundary has changed its form, and the added resistance includes that.", "In r²SCAN and PBEsol and LAK this cell or the clean one lacks the second, refined self-consistent run, so their difference is less sure."]}}], "the_boundary": {"about": "In r²SCAN, for the clean boundary in the periodic bicrystal. A bond joins unlike atoms within 3.23 Å. An atom is disturbed if its neighbours lie, as a root mean square, over a tenth of the shortest bond from their places in either grain.", "lattice_constants_A": [2.983, 2.983, 2.983], "energy_J_m2": 1.557, "excess_volume_A3_per_A2": 0.43, "repeat's_area_A2": 15.4, "the_boundary's_plane_is": "a mirror", "disturbed_atoms_per_nm2": 32.4, "net_bonds_missing_per_nm2": 13.0, "shortest_distances_A": {"bicrystal": {"Al–Al": 2.92, "Al–Ru": 2.49, "Ru–Ru": 2.32}, "bulk": {"Al–Al": 2.98, "Al–Ru": 2.58, "Ru–Ru": 2.98}}}, "structure_at_6.49_guests_per_nm2": {"guest's_place_among_the_atoms_between_counted_from_0": 13, "repeat_in_the_plane_A": [[4.2186, 0.0, 0.0], [2.1093, 3.6535, 0.0]], "lower_crystal": {"fills_the_heights_below_A": 3.252, "vectors_A": [[-2.1093, 3.6535, 0.0], [-4.2186, 0.0, 0.0], [-2.1093, 1.2178, 1.7223]], "atoms_A": [["Ru", 2.085, -0.011, 6.266], ["Al", 2.085, -0.011, 8.849]]}, "atoms_between_A": [["Al", 4.195, 3.643, 3.674], ["Ru", 2.085, 2.425, 4.546], ["Al", 4.194, 1.207, 5.407], ["Ru", 4.195, 3.643, 6.256], ["Al", 2.086, 2.426, 7.156], ["Ru", 4.196, 1.208, 7.979], ["Al", 4.198, 3.645, 8.81], ["Ru", 2.086, 2.425, 9.8], ["Al", 4.193, 1.206, 10.515], ["Ru", 4.188, 3.639, 11.436], ["Al", 2.105, 2.437, 12.424], ["Al", 4.256, 1.242, 13.87], ["Ru", 2.118, 0.008, 13.855], ["C", 3.08, 0.564, 15.504], ["Ru", 1.84, 2.283, 15.566], ["Al", 3.767, 3.396, 16.67], ["Ru", 3.828, 0.995, 17.276], ["Al", 1.717, 2.212, 18.299], ["Ru", 3.828, 3.431, 19.114], ["Al", 3.829, 0.996, 19.995], ["Ru", 1.721, 2.215, 20.863]], "upper_crystal": {"fills_the_heights_above_A": 21.291, "vectors_A": [[2.1093, -3.6535, 0.0], [4.2186, 0.0, 0.0], [2.1093, -1.2178, 1.7223]], "atoms_A": [["Ru", 1.724, -0.22, 19.138], ["Al", 1.724, -0.22, 21.722]]}}, "notes_on_the_results": {"doubts": ["In r²SCAN the guest hardly binds to this boundary, if at all, so it wouldn't gather there. Its site lies 2.8 Å from the plane, inside a grain."]}, "run_times": ["r²SCAN relaxation between two leads, in our DFT code, 2 runs (37 atoms): 12 to 121 s each on 16 vCPUs (AMD EPYC, Intel Xeon).", "r²SCAN relaxation of a bicrystal and its third vector, in our DFT code, 2 runs (112 to 113 atoms): 30 to 55 s each on 32 vCPUs (AMD EPYC, Intel Xeon).", "r²SCAN relaxation between two leads, in our DFT code, 2 runs (75 to 145 atoms): 103 to 149 s each on 32 vCPUs (AMD EPYC, Intel Xeon).", "r²SCAN transmission in our DFT code, 2 runs (111 to 217 atoms): 1,073 to 6,747 s each on 32 vCPUs (AMD EPYC, Intel Xeon).", "PBEsol transmission in our DFT code (217 atoms): 174 s on one H100.", "LAK transmission in our DFT code, 2 runs (111 to 217 atoms): 1,472 to 3,896 s each on 32 vCPUs (AMD EPYC, Intel Xeon).", "r²SCAN transmission in our DFT code, 2 runs (55 atoms): 186 to 1,353 s each on 16 vCPUs (AMD EPYC 9755, Intel Xeon).", "PBEsol transmission in our DFT code, 2 runs (55 atoms): 156 to 1,173 s each on 16 vCPUs (Intel Xeon, Intel Xeon 6975P-C).", "LAK transmission in our DFT code, 2 runs (55 atoms): 338 to 1,142 s each on 16 vCPUs (Intel Xeon, Intel Xeon 6975P-C).", "r²SCAN relaxation of a bicrystal and its third vector, in our DFT code, 4 runs (28 to 57 atoms): 13 to 141 s each on 16 vCPUs (Intel Xeon).", "PBEsol transmission in our DFT code (111 atoms): 1,585 s on 32 vCPUs (Intel Xeon)."]}